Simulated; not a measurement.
{"formula": "PrCuS2", "space_group": "P2_1/c", "property": "electric field gradients and quadrupole couplings", "method": {"name": "r²SCAN", "program": "our DFT code", "known_error": "In our tests on 74 crystals, 83 quadrupole couplings of various elements lay typically 10% from the measured ones, and within 25% four times in five, though small ones can be far off."}, "notes": ["The gradients are for atoms at rest. Vzz is the tensor's principal value of largest size. A coupling is the size of eQVzz/h, for the isotope's tabulated quadrupole moment Q (Stone, IAEA, INDC(NDS)-0833, 2021). A site's number counts its element's sites in the structure's order.", "Any hyperfine field from the 4f moments of Pr is left out.", "The remaining notes are on the crystal's structure and ground state.", "Pr is calculated as trivalent, with its 4f electrons held in the core, so their moment and levels are left out. Its PAW file is pslibrary's, regenerated with an added f projector that was set by agreement with VASP.", "r²SCAN puts Cu's and Ag's filled d levels too high, so such a compound's gap is typically 0.6 to 1.1 eV too narrow, and can close."], "values": {"sites": {"Pr": {"Vzz_1e21_V_per_m2": null}, "Cu": {"Vzz_1e21_V_per_m2": 1.81, "asymmetry": 0.38, "Vzz_axis": "at 84° to its shortest bond (to S)", "isotope": "63Cu", "quadrupole_coupling_size_MHz": 9.62, "highest_NQR_line_MHz": 4.93}, "S1": {"Vzz_1e21_V_per_m2": 4.78, "asymmetry": 0.74, "isotope": "33S", "quadrupole_coupling_size_MHz": 8.02, "highest_NQR_line_MHz": 4.36}, "S2": {"Vzz_1e21_V_per_m2": 8.17, "asymmetry": 0.26, "isotope": "33S", "quadrupole_coupling_size_MHz": 13.7, "highest_NQR_line_MHz": 6.94}}}, "structure": {"cell": {"a": 6.564, "b": 7.242, "c": 6.899, "beta": 97.8}, "sites": [["Pr", "4e", 0.1906, 0.052, 0.3013], ["Cu", "4e", 0.4243, 0.66, 0.4468], ["S", "4e", 0.0886, 0.7253, 0.4983], ["S", "4e", 0.4136, 0.1157, 0.725]], "relaxed_in": "r²SCAN", "starting_structure": "a measured one from the Crystallography Open Database"}, "ground_state": {"method": "r²SCAN", "program": "our DFT code", "energy_above_hull_meV_per_atom": 0, "magnetic_order_without_4f_moments": "none"}, "notes_on_the_results": {"notes": ["In 10²¹ V/m², Vzz comes out as −8.82 (asymmetry 0.18) at Pr. That isn't given as a value, since the 4f electrons are frozen as a round shell, which leaves out their own gradient.", "By Löwdin's projections, Cu's d orbitals hold 9.78 electrons, and dxy + dx²−y² − (dxz + dyz)/2 − dz² is −0.01, with z along the axis of Vzz. These counts move charge from anions to cations, so they compare only between sites with like neighbours, and to about 0.03 electron. A positive imbalance makes Vzz more positive, but uneven p orbitals, which aren't counted, often outweigh it."]}, "run_times": {"this_property": ["Our DFT code, r²SCAN single point with electric field gradients (16 atoms, 126 k-points): 12 s on 16 vCPUs (AMD EPYC).", "Our DFT code, r²SCAN single point (16 atoms, 126 k-points): 17 s on 16 vCPUs (AMD EPYC).", "Together these used 7.7 vCPU-minutes."]}}